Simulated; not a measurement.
{"title": "A matched pair for the selective deposition of B-doped Si or SiGe: B₂H₆, with no inhibitor, on H-terminated Ge and on SiO₂", "precursor": "B₂H₆ [diborane]", "series": ["Selective deposition: B₂H₆ [diborane], with no inhibitor, on two surfaces. The first is each member in turn, and the second is amorphous SiO₂ with 4.1 OH per nm²", "Selective deposition: each precursor, with no inhibitor, on two surfaces. The first is Ge(100)-(2×1), with one H on each dimer atom, and the second is amorphous SiO₂ with 4.1 OH per nm²"], "method": "Plane-wave PAW DFT, on periodic slabs. Learned potentials quenched any glass and proposed the poses and paths, and r²SCAN+rVV10 refined the lowest, so it gives the structures, bond lengths and charges. The other functionals' energies are single points on those structures, with hybrids only where the slab has a gap. A lower pose or path may exist, and only a few sorts of first reaction were searched.", "known_errors": "Such calculations failed our test of whether they predict a measured selectivity. A kinetic rule, which we fixed beforehand, turned their energies into a call of growth on one surface, on the other, or with no selectivity. It was right for 22 of 50 published cases (44%), where always saying “no selectivity” is right for 25. Of the 25 selective cases it got 6 and had 3 backwards, and it called 9 of the other 25 selective. Where all the functionals agreed it was right for 19 of 38. On 24 further cases it got 11, as does that same guess. This tests the slabs, the energies and that rule together, and says nothing of any one energy's accuracy. The simpler comparisons of rates that are given here weren't tested themselves, and neither they nor the methods' agreement should be read as a forecast of whether or where a film grows. Each surface is one small, ideal patch, which is taken to stay as it is. A rate is that of the most reactive site that was found, however scarce, so a face with few such sites can seem as reactive as one with many. Steps, grain boundaries, dirt, later reactions, the precursor's decomposition in the gas and the growth of nuclei are left out, so a ratio of first steps' rates isn't a film's selectivity. This method's transition states missed our check against measurements: r²SCAN+rVV10 put 18 of 19, mostly of small molecules on silicon and metals, lower against the gas than experiments do, and was off by 0.38 eV on average (76% of their mean size, or 3.7 decades in a rate at 250 °C), and rev-vdW-DF2 by 0.30 eV (59%). A second check judged r²SCAN+rVV10's mean errors by pass marks that we fixed beforehand. Its measurements are mostly of small molecules, and its desorptions mostly of weakly bound ones, near 200 K. The 55 free-energy barriers to desorption from metals were 22% off, mostly too high, which passes, but is no better than guessing one value for all (rev-vdW-DF2 was 30% off, mostly too low, and misses). Without Au and Ag r²SCAN+rVV10's error is 32%, which would miss. The 31 on bare oxides and graphite were 18% off, which passes (rev-vdW-DF2 was 29% off, and misses). The 20 prefactors of desorption were 1.5 decades off, mostly too high, which only just passes, but is no better than guessing one value for all. The 16 free-energy barriers to a first reaction on metals were 26% off, mostly too low, which misses (rev-vdW-DF2 was 26% off, mostly too low, and misses). The 14 free-energy barriers to a layer's decomposition on metals were 51% off, mostly too high, which misses, and is no better than guessing one value for all (rev-vdW-DF2 was 50% off, and misses). The worst was four times too high, in a perfect layer that left its fragments no free site, and 3 more layers gave no value. The 10 chances that a precursor reacts at a collision were 4.2 decades off, too high in 8, which misses, and is no better than guessing one value for all (rev-vdW-DF2 was 4.0 decades off, too high in 8, and misses). About half of those references are our estimates from the dose that saturates a face, whereas the calculation is for its best site. The 12 chances that H₂ or CH₄ reacts at a collision with a metal were 1.6 decades off, too high in 12, which passes (rev-vdW-DF2 was 1.0 decades off, too high in 10, and passes). The 43 full layers' densities were 27% off, which misses. On metals the outcome was right for 42 of 43 molecules that react on heating, and 18 of 27 that leave whole, which misses. Another 5 of its slowest cases hadn't ended. No rate was checked for a precursor of Mo, Ru or Hf, on a native oxide, or for any precursor on a layer. Our H-terminated Ge(100) is taken to keep all its H, but a dimer's loss of H₂ costs only 1.3 eV on average in r²SCAN+rVV10. So a hot face has some bare dimers, whose reactions are left out, and can outweigh those that are given. The SiO₂ slab isn't in its lowest form. The values here count from the slab as it was prepared, unless they say otherwise.", "definitions": "Energies are electronic ones, in eV, with no zero-point term. A binding energy, a top and a reaction energy count from the surface and the molecule apart, and are negative where they lie lower. A reaction's top is its highest saddle, or what stands in for one, and its products may lie higher still. Its barrier is that top above the whole molecule's bound state, as it's given. No barrier was searched between that state and the gas or a path's start, so the desorption barrier is taken as the binding's size. A reaction's values are those of the site where its path was followed, and its product may lie lower at another. A table of the fastest reaction's rates takes each method's own fastest at each temperature. A star marks what is bound to the surface, and ·H a molecule or ligand that has taken up a hydrogen.", "rates": {"about": "Rates are by transition-state theory, from each named method's energies on r²SCAN+rVV10's structures, with a value for each temperature. The spread is the range of the methods' logarithms. rev-vdW-DF2 and optB88-vdW are close kin, so their agreement shows little. Gases are ideal, with their translation, rigid rotation, symmetry number and spin. Calculated vibrations are r²SCAN+rVV10's harmonic ones, of the whole molecule and of the surface's light atoms that it engages. A small imaginary one counts as real, and any under 50 cm⁻¹ is raised to that. Every site is taken to cover 0.2 nm², to match the calculated one, to ignore its neighbours and to trap each molecule that strikes it while it's empty. Desorption follows from that by detailed balance. “At once” marks a constant over kT/h, about 10¹³ s⁻¹, where this theory fails and no spread is given. A reaction's rate is how fast an unreacted site is converted for good, if that were its only reaction. A product can fall back until its by-product leaves, or until a further step uses it up, which is assumed to take a second. Only the time that a site spends unreacted is counted, so a rate can exceed that step's. The rate includes the wait for a molecule, so it can't exceed the collisions, and methods that all reach that limit may still differ on the barrier. Tunnelling, other conformers and a weakly bound molecule's free gliding are left out, so the spread isn't the whole error. These are single steps on an ideal face, and not rates of growth.", "celsius": [400, 500, 600], "pressures_Pa": {"precursor": 10}}, "surfaces": {"H-terminated Ge": {"is": "Ge(100)-(2×1), with one H on each dimer atom", "slab's_band_edges_from_the_vacuum_eV": {"r²SCAN+rVV10": {"highest_filled": -4.93, "lowest_empty": -3.54}, "HSE06-D3(BJ)": {"highest_filled": -5.11, "lowest_empty": -3.32}}}, "SiO₂": {"is": "amorphous SiO₂ with 4.1 OH per nm²", "note": "This is one patch of 1.5 nm² of one glass, whose sites differ from each other and from other patches'. It has strained small rings, and hollows about 5 Å deep.", "slab's_band_edges_from_the_vacuum_eV": {"r²SCAN+rVV10": {"highest_filled": -8.15, "lowest_empty": -1.93}, "HSE06-D3(BJ)": {"highest_filled": -9.09, "lowest_empty": -1.75}}}}, "precursor_on_the_clean_surfaces": {"H-terminated Ge": {"cell": "1.28 nm², 80 atoms before the gas, 2×2 k-points and 510 eV", "whole_molecule": {"held_by": "no bond or hydrogen bond, going by distances", "shortest_distances_Å": {"its B to the face's H": 2.88}, "binding_energy_eV": {"r²SCAN+rVV10": -0.2, "rev-vdW-DF2": -0.2, "optB88-vdW": -0.27, "HSE06-D3(BJ)": -0.28, "ωB97M-V": -0.27, "spread": "0.08 eV (40%)"}, "vibrations": "calculated", "desorption": {"log10_rate_constant_per_second": {"r²SCAN+rVV10": ["at once", "at once", "at once"], "rev-vdW-DF2": ["at once", "at once", "at once"], "optB88-vdW": [13.1, "at once", "at once"], "HSE06-D3(BJ)": [13.1, 13.2, 13.3], "ωB97M-V": [13.1, "at once", "at once"]}}}, "fastest_reaction_by_r²SCAN+rVV10_at_500_C": {"equation": "Ge–H* + B₂H₆ → Ge–B₂H₅* + H₂", "doubts": ["Some of these results are doubtful; see the notes after them."], "sort": "exchange of its H with the face's Ge–H", "lengths_at_its_top_Å": {"Ge–H, parting": 2.38, "B–H, parting": 1.35, "H–H, forming": 0.88, "B–Ge, forming": 2.1}, "barrier_eV": {"r²SCAN+rVV10": 1.27, "rev-vdW-DF2": 1.26, "optB88-vdW": 1.32, "HSE06-D3(BJ)": 1.27, "ωB97M-V": 1.48, "spread": "0.22 eV (17%)"}, "top_eV": {"r²SCAN+rVV10": 1.07, "rev-vdW-DF2": 1.06, "optB88-vdW": 1.05, "HSE06-D3(BJ)": 0.99, "ωB97M-V": 1.21, "spread": "0.22 eV (21%)"}, "reaction_energy_with_the_by_product_in_the_gas_eV": {"r²SCAN+rVV10": -0.06, "rev-vdW-DF2": -0.1, "optB88-vdW": -0.15, "HSE06-D3(BJ)": -0.12, "ωB97M-V": -0.04, "spread": "0.11 eV"}, "desorption_barrier_of_the_by_product_eV": {"r²SCAN+rVV10": 0.04, "rev-vdW-DF2": 0.05, "optB88-vdW": 0.07, "HSE06-D3(BJ)": 0.07, "ωB97M-V": 0.07, "spread": "0.03 eV"}, "vibrations": "calculated", "log10_prefactor_per_second_at_500_C": 11.8, "notes_on_the_results": {"doubts": ["A stretch of its way has no located saddle, and a higher one may lie there.", "Its saddle is very loose, or another motion's."]}}, "log10_rate_of_the_fastest_reaction_per_site_per_second": {"r²SCAN+rVV10": [-6.6, -5.5, -4.6], "rev-vdW-DF2": [-6.5, -5.4, -4.5], "optB88-vdW": [-6.4, -5.3, -4.4], "HSE06-D3(BJ)": [-6.0, -4.9, -4.1], "ωB97M-V": [-7.6, -6.3, -5.3], "spread": [1.6, 1.4, 1.2]}, "other_reactions": [{"equation": "B₂H₆ → B₂H₅* + H*", "doubts": ["Its top is the highest structure on the lowest way through all that DFT's search calculated, and may be no true saddle."], "r²SCAN+rVV10": {"top_eV": 1.52, "reaction_energy_eV": 0.12}, "notes_on_the_results": {"doubts": ["At 500 °C its product mostly falls back."]}}]}, "SiO₂": {"cell": "1.45 nm², 101 atoms before the gas, 1×1 k-points and 540 eV", "whole_molecule": {"held_by": "no bond or hydrogen bond, going by distances", "shortest_distances_Å": {"its B to the face's H": 2.43}, "bader_charge_of_the_bound_molecule_e": 0.02, "binding_energy_eV": {"r²SCAN+rVV10": -0.38, "rev-vdW-DF2": -0.39, "optB88-vdW": -0.52, "HSE06-D3(BJ)": -0.44, "ωB97M-V": -0.41, "spread": "0.14 eV (37%)"}, "vibrations": "calculated", "desorption": {"log10_prefactor_per_second_at_500_C": 14.1, "log10_rate_constant_per_second": {"r²SCAN+rVV10": [12.5, 12.7, 12.8], "rev-vdW-DF2": [12.4, 12.7, 12.8], "optB88-vdW": [11.5, 11.8, 12.1], "HSE06-D3(BJ)": [12.0, 12.3, 12.5], "ωB97M-V": [12.2, 12.5, 12.7], "spread": [1.0, 0.9, 0.7]}}}, "fastest_reaction_by_r²SCAN+rVV10_at_500_C": {"equation": "O–H* + B₂H₆ → O–BH₂* + BH₃* + H₂, with further changes of bonds", "sort": "exchange of its H with the face's O–H", "lengths_at_its_top_Å": {"O–H, parting": 0.97, "B–H, parting": 1.71, "H–H, forming": 2.11, "B–O, forming": 1.73}, "barrier_eV": {"r²SCAN+rVV10": 0.89, "rev-vdW-DF2": 0.92, "optB88-vdW": 0.97, "HSE06-D3(BJ)": 0.95, "ωB97M-V": 0.98, "spread": "0.09 eV (10%)"}, "top_eV": {"r²SCAN+rVV10": 0.51, "rev-vdW-DF2": 0.53, "optB88-vdW": 0.46, "HSE06-D3(BJ)": 0.51, "ωB97M-V": 0.56, "spread": "0.10 eV (20%)"}, "reaction_energy_with_the_by_product_in_the_gas_eV": {"r²SCAN+rVV10": 0.11, "rev-vdW-DF2": 0.05, "optB88-vdW": -0.16, "HSE06-D3(BJ)": 0.19, "ωB97M-V": -0.04, "spread": "0.35 eV (318%)"}, "the_same_with_the_product_settled_to_a_lower_form_which_the_rates_do_not_use_eV": {"r²SCAN+rVV10": -0.09, "rev-vdW-DF2": -0.18, "optB88-vdW": -0.37, "HSE06-D3(BJ)": -0.01, "ωB97M-V": -0.22, "spread": "0.36 eV"}, "desorption_barrier_of_the_by_product_eV": {"r²SCAN+rVV10": 0.18, "rev-vdW-DF2": 0.17, "optB88-vdW": 0.13, "HSE06-D3(BJ)": 0.24, "ωB97M-V": 0.07, "spread": "0.17 eV (94%)"}, "vibrations": "calculated", "log10_prefactor_per_second_at_500_C": 11.1, "notes_on_the_results": {"doubts": ["Bonds other than its own changed too, and the energies include that."]}}, "log10_rate_of_the_fastest_reaction_per_site_per_second": {"r²SCAN+rVV10": [-3.3, -2.7, -2.3], "rev-vdW-DF2": [-3.5, -2.9, -2.4], "optB88-vdW": [-2.9, -2.4, -1.9], "HSE06-D3(BJ)": [-3.3, -2.7, -2.2], "ωB97M-V": [-3.7, -3.1, -2.6], "spread": [0.8, 0.7, 0.7]}}}, "comparison": {"about": "These are calculated steps on ideal slabs, and no forecast of whether or where a film grows, even where the methods agree. A rule that we built on such steps called 22 of 50 published cases of selective deposition rightly (44%), where always saying “no selectivity” gets 25. What follows comes from the same states as the rates above. The precursor's uptake is how often an empty site gains it for at least a second. Where the bound molecule stays that long, every collision is assumed to count, less any that a calculated saddle before that state turns back. Otherwise it's the collisions times the chance of its likeliest reaction that leaves its central atom there. It has a range where a product can fall back or carry that atom off, or where the whole molecule, if it ignored its neighbours, would fill most sites but leaves within a second, as the further step that uses that state up takes a second or no time. Where r²SCAN+rVV10 has a by-product leave within that second, its calculated exit is the further step, and gives no range.", "log10_of_the_precursor's_uptake_on_H-terminated Ge_over_that_on_SiO₂": {"r²SCAN+rVV10": [-3.3, -2.7, -2.3], "rev-vdW-DF2": [-3.0, -2.5, -2.1], "optB88-vdW": [-3.5, -2.9, -2.5], "HSE06-D3(BJ)": [-2.7, -2.2, -1.9], "ωB97M-V": [-3.9, -3.2, -2.8], "spread": [1.2, 1.0, 0.9]}, "at_500_C": "By r²SCAN+rVV10, on H-terminated Ge the precursor is taken up by reacting (Ge–H* + B₂H₆ → Ge–B₂H₅* + H₂), at about 10^-5 s⁻¹. On H-terminated Ge part of that reaction's way has no calculated top, so the rate may be too high. On H-terminated Ge that reaction may have an easier way than the one that is given, so the rate may be too low. On H-terminated Ge every H is taken to stay, but some may leave as H₂ at this temperature, and the uptake at the freed atoms, which is left out, could be far faster and so overturn any lead of the other face's. On SiO₂ the precursor is taken up by reacting (O–H* + B₂H₆ → O–BH₂* + BH₃* + H₂, with further changes of bonds), at about 10^-3 s⁻¹. Its calculated uptake is at least tenfold faster on SiO₂ by all 5 methods."}, "run_times": {"about": "Measured hours of all the calculations that this pair draws on, most of which other records share. A card is a GPU.", "programs": ["dft", "dft", "PET-MAD-S 1.6.0", "simple-dftd3 1.7"], "r²SCAN+rVV10": {"core_hours": 299.23}, "rev-vdW-DF2": {"core_hours": 14.5}, "optB88-vdW": {"core_hours": 20.18}, "HSE06-D3(BJ)": {"core_hours": 113.71}, "ωB97M-V": {"core_hours": 361.75, "card_hours": 0.01}, "searches, and other runs": {"core_hours": 96.13, "card_hours": 0.12}}}